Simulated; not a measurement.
{"formula": "TcICl3", "space_group": "Cc", "property": "relaxed structure and formation energy", "method": {"name": "r²SCAN+rVV10", "program": "dft", "known_error": "On crystals of molecules or chains in our tests, it missed measured formation enthalpies by 0.07 eV per atom and volumes by 3% on average. Its competing phases and elements may have used any of our builds. Put on one zero, their energies agreed within 0.13 meV per atom in nine of ten, but about one magnetic run in fifty ended in another state."}, "notes": ["The values with spin–orbit coupling rest on a further run, with no atom moved and the spins started along c. All the others leave it out.", "The hull is built from a list of measured and predicted phases of these elements, in the same method. Most of those were relaxed by a learned potential and then loosely by DFT, which in a few left the potential's cell as it was.", "In our tests the cohesive energies of 22 transition metals missed by 0.4 eV per atom on average, and a compound carries its elements' errors in proportion.", "The density takes Tc's mass number as 98.", "A label such as Cl1 counts that element's sites, in the structure's order.", "The formation energy is relative to hcp Tc, solid I₂ and Cl₂ molecules.", "Our list of phases has no other structure of this formula, so none was compared.", "Technetium has no stable isotope, so this crystal is radioactive.", "Its gap is called direct or indirect in the zone of the magnetic cell, which is twice as large as the crystal's primitive cell and folds its bands.", "Without a U, the gap in r²SCAN+rVV10 of a compound with moments on an open d shell can be several times too narrow.", "With spin–orbit coupling a gap in r²SCAN+rVV10 is usually too narrow, so it needn't be nearer the real one than the gap without.", "r²SCAN+rVV10 can choose the wrong magnetic order, or give one to a crystal that really has none."], "values": {"formation_energy_eV_per_atom": -0.823, "energy_above_hull_meV_per_atom": 10, "cohesive_energy_eV_per_atom": 3.23, "band_gap_eV": 1.2, "gap_is_direct": false, "least_direct_gap_eV": 1.22, "density_g_per_cm3": 3.91, "volume_Å3_per_atom": 28.13, "magnetic_order": "antiferromagnetic", "kind_of_order_is_decided_in_this_method": true, "net_moment_μB_per_formula_unit": 0.0, "formation_energy_with_spin_orbit_eV_per_atom": -0.823, "band_gap_with_spin_orbit_eV": 1.06, "dimensions_of_bonding": 1, "is_polar": true, "nearest_neighbours_Å": {"Tc–Cl": 2.26, "Tc–I": 2.58}, "neighbours": {"Tc": "5 Cl at 2.26 to 2.53 Å and 1 I at 2.58 Å [TcCl₅I octahedron, uneven bonds, angles 83 to 95°]", "I": "1 Tc at 2.58 Å", "Cl1": "2 Tc at 2.39 and 2.49 Å (97° apart)", "Cl2": "1 Tc at 2.26 Å", "Cl3": "2 Tc at 2.38 and 2.53 Å (96° apart)"}, "shortest_distances_of_other_pairs_Å": {"Tc–Tc": 3.65}, "lowest_mixture_of_other_formulas": [{"formula": "TcCl4", "space_group": "Pbca", "share_of_atoms": 0.75, "formation_energy_eV_per_atom": -1.039, "structure_is_from": "the Materials Project"}, {"formula": "TcI4", "space_group": "Pbca", "share_of_atoms": 0.25, "formation_energy_eV_per_atom": -0.215, "structure_is_by_analogy": true}], "energy_above_that_mixture_meV_per_atom": 10}, "structure": {"cell": {"a": 7.24, "b": 15.423, "c": 6.052, "beta": 123.66}, "sites": [["Tc", "4a", 0, 0.0661, 0], ["I", "4a", 0.2621, 0.1811, 1.0081], ["Cl", "4a", 0.2213, 0.0516, 0.472], ["Cl", "4a", 0.2688, 0.3349, 0.4974], ["Cl", "4a", 0.2751, 0.4467, 0.0289]], "relaxed_in": "r²SCAN+rVV10", "before_relaxation": {"source": "a calculated one from the Alexandria database", "space_group": "Cc", "cell": {"a": 7.784, "b": 16.582, "c": 6.179, "beta": 118.75}, "sites": [["Tc", "4a", 0, 0.0623, 0], ["I", "4a", 0.2375, 0.1718, 0.9957], ["Cl", "4a", 0.1948, 0.047, 0.4415], ["Cl", "4a", 0.2876, 0.3474, 0.5173], ["Cl", "4a", 0.3054, 0.4492, 0.0607]]}}, "notes_on_the_results": {"notes": ["DFT reaches this structure both by itself and after a learned potential has taken the relaxation's first steps. No distortion of lower symmetry was looked for, except any that an order of spins or orbitals brings, so the crystal may be unstable against one.", "Through its 1 I and 5 Cl, Tc shares edges with 2 Tc.", "The strongest bonds, judged by their lengths, form chains, and the shortest contact between those is I–Cl at 3.71 Å."]}, "run_times": {"relaxation_and_ground_state": ["The learned potential PET-MAD, first guess at the structure, which DFT may not use (10 atoms): 17 s on 4 vCPUs (Intel Xeon).", "r²SCAN+rVV10 single point, 7 runs (10 atoms): from 13 s (40 k-points, light settings) to 44 s (40 k-points, spin-polarised) on 4 vCPUs (Intel Xeon), summing to 3.0 min.", "r²SCAN+rVV10 single point, 16 runs (spin-polarised): from 10 s (10 atoms, 60 k-points, light settings) to 34 s (10 atoms, 160 k-points) on 16 vCPUs, summing to 5.3 min.", "r²SCAN+rVV10 relaxation, 6 runs (spin-polarised): from 16 s (10 atoms, 40 k-points, 2 steps) to 59 s (20 atoms, 72 k-points, 2 steps) on 16 vCPUs (Intel Xeon), summing to 3.6 min.", "r²SCAN+rVV10 single point with band energies, 5 runs (20 atoms, spin-polarised): from 25 s (12 k-points, bands at 14 k-points) to 3.1 min (72 k-points, bands at 111 k-points) on 16 vCPUs (Intel Xeon), summing to 7.6 min.", "r²SCAN+rVV10+SOC single point with band energies, 2 runs (20 atoms, 12 k-points): 52 s (with a search for the band edges over many further k-points) and 60 s (bands at 14 k-points) on 16 vCPUs (Intel Xeon).", "Together these used 5.1 vCPU-hours."]}}